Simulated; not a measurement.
{"formula": "Gd3Au4Al2", "space_group": "C2/m", "property": "electric field gradients and quadrupole couplings", "method": {"name": "r²SCAN", "program": "dft", "known_error": "These runs use the DFT code's usual PAW data, as the ground state did."}, "notes": ["The gradients are for atoms at rest. Vzz is the tensor's principal value of largest size. A coupling is the size of eQVzz/h, for the isotope's tabulated quadrupole moment Q (Stone, IAEA, INDC(NDS)-0833, 2021). A site's number counts its element's sites in the structure's order.", "Spin–orbit coupling is left out, which can move the gradients at and beside Gd and Au. In our tests it moved some heavy elements' by next to nothing, and Bi's in Bi₂Se₃ by over half.", "The gradient at Gd1 and Gd2 is less sure than the known error says: in our tests on three metals, Gd's was 0.4 to 1.6 times the measured one.", "The gradients are those of the magnetic state, whose order, uneven filling of the orbitals or slight distortion can give a site a gradient or an asymmetry that the structure's symmetry forbids. Where it makes a site's atoms differ, the largest is given. An NQR line leaves out the hyperfine field of that order, which would split it.", "The remaining notes are on the crystal's structure and ground state.", "r²SCAN can choose the wrong magnetic order in a metal."], "caution": "Some of these results are doubtful; see the notes after them.", "structure": {"cell": {"a": 10.909, "b": 4.529, "c": 8.682, "beta": 114.89}, "sites": [["Gd", "2a", 0, 0, 0], ["Gd", "4i", 0.3587, 0, 0.3099], ["Au", "4i", 0.0853, 0, 0.4061], ["Au", "4i", 0.2837, 0, 0.9266], ["Al", "4i", 0.3411, 0, 0.6679]], "relaxed_in": "r²SCAN", "starting_structure": "a guess, made by putting other elements into another crystal's structure, and relaxing or resizing it with learned potentials"}, "values": {"sites": {"Gd1": {"Vzz_1e21_V_per_m2": -4.18, "asymmetry": 0.86, "isotope": "155Gd", "quadrupole_coupling_size_MHz": 128, "highest_NQR_line_MHz": 71.5}, "Gd2": {"Vzz_1e21_V_per_m2": 4.74, "asymmetry": 0.74, "isotope": "155Gd", "quadrupole_coupling_size_MHz": 146, "highest_NQR_line_MHz": 79.2}, "Au1": {"Vzz_1e21_V_per_m2": 21.9, "asymmetry": 0.73, "Vzz_axis": "towards a neighbouring Al", "isotope": "197Au", "quadrupole_coupling_size_MHz": 290, "highest_NQR_line_MHz": 158}, "Au2": {"Vzz_1e21_V_per_m2": 41.2, "asymmetry": 0.38, "Vzz_axis": "at 83° to its shortest bond (to Al)", "isotope": "197Au", "quadrupole_coupling_size_MHz": 545, "highest_NQR_line_MHz": 279}, "Al": {"Vzz_1e21_V_per_m2": 3.02, "asymmetry": 0.45, "isotope": "27Al", "quadrupole_coupling_size_MHz": 10.7, "highest_NQR_line_MHz": 3.09}}}, "ground_state": {"method": "r²SCAN", "program": "dft", "energy_above_hull_meV_per_atom": 0, "magnetic_order": "antiferromagnetic"}, "notes_on_the_results": {"notes": ["By Löwdin's projections in the DFT code, Au1's d orbitals hold 9.55 electrons, and dxy + dx²−y² − (dxz + dyz)/2 − dz² is −0.02, with z along the axis of Vzz; Au2's d orbitals hold 9.57 electrons, and dxy + dx²−y² − (dxz + dyz)/2 − dz² is −0.03, with z along the axis of Vzz. These counts move charge from anions to cations, so they compare only between sites with like neighbours, and to about 0.03 electron. A positive imbalance makes Vzz more positive, but uneven p orbitals, which aren't counted, often outweigh it.", "The gradient at Au1 and Au2 is less sure than the known error says. Those of linear gold(I) were 11 to 38% too small, and those of square-planar gold(III) up to 1.9 mm/s off, most of all where the measured one is near zero.", "At Gd1, Gd2 and Al, a coarser mesh of k-points may change the gradient by up to a quarter, or by 0.04 × 10²¹ V/m² where it is small.", "Where the asymmetry is near 1, Vzz's sign and axis say little."]}, "run_times": {"this_property": ["r²SCAN single point with electric field gradients (18 atoms, 480 k-points, spin-polarised): 2.2 min on 16 vCPUs (Intel Xeon).", "r²SCAN single point with electric field gradients on a coarser k-mesh as a check (18 atoms, 240 k-points, spin-polarised): 94 s on 16 vCPUs (Intel Xeon).", "r²SCAN single point (18 atoms, 270 k-points, spin-polarised): 68 s on 16 vCPUs (AMD EPYC).", "Together these used 79 vCPU-minutes."]}}